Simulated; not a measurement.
{"formula": "CaIrCu", "space_group": "Imma", "property": "relaxed structure and formation energy", "method": {"name": "r²SCAN", "program": "dft", "known_error": "On alloys and other crystals with few anions or none in our tests, it missed measured formation enthalpies by 0.05 eV per atom and volumes by 1.5% on average. Its competing phases and elements may have used one too. Put on one zero, their energies agreed within 0.13 meV per atom in nine of ten, but about one magnetic run in fifty ended in another state."}, "notes": ["A learned potential took the relaxation's first steps, and DFT finished it. No distortion of lower symmetry was looked for, except any that an order of spins or orbitals brings, so the crystal may be unstable against one.", "The values with spin–orbit coupling rest on a further run, with no atom moved and the spins started along c. All the others leave it out.", "The hull is built from a list of measured and predicted phases of these elements, in the same method. Most of those were relaxed by a learned potential and then loosely by DFT, which in a few left the potential's cell as it was.", "In our tests the cohesive energies of 22 transition metals missed by 0.4 eV per atom on average, and a compound carries its elements' errors in proportion.", "The states at the Fermi level are averaged over about 0.1 eV.", "The formation energy is relative to fcc Ca, fcc Ir and fcc Cu.", "Our list of phases has no other structure of this formula, so none was compared.", "The magnetic orders were compared without spin–orbit coupling, which is strong on Ir, and can change which is lowest."], "caution": "Some of these results are doubtful; see the notes after them.", "structure": {"cell": {"a": 5.209, "b": 5.264, "c": 7.473}, "sites": [["Ca", "4e", 0, 0.25, 0.6301], ["Ir", "4a", 0, 0, 0], ["Cu", "4c", 0.25, 0.25, 0.25]], "relaxed_in": "r²SCAN", "before_relaxation": {"source": "a calculated one from the Alexandria database", "space_group": "Imma", "cell": {"a": 5.259, "b": 5.313, "c": 7.526}, "sites": [["Ca", "4e", 0, 0.25, 0.6302], ["Ir", "4a", 0, 0, 0], ["Cu", "4c", 0.25, 0.25, 0.25]]}}, "values": {"formation_energy_eV_per_atom": -0.371, "energy_above_hull_meV_per_atom": 0, "cohesive_energy_eV_per_atom": 4.74, "band_gap_eV": 0.0, "states_at_fermi_level_per_eV_per_atom": 0.57, "unenhanced_sommerfeld_coefficient_mJ_per_K2_per_mol_of_atoms": 1.35, "density_g_per_cm3": 9.59, "volume_Å3_per_atom": 17.07, "magnetic_order": "ferromagnetic", "kind_of_order_is_decided_in_this_method": true, "net_moment_μB_per_formula_unit": 0.31, "formation_energy_with_spin_orbit_eV_per_atom": -0.37, "band_gap_with_spin_orbit_eV": 0.0, "states_at_fermi_level_with_spin_orbit_per_eV_per_atom": 0.62, "dimensions_of_bonding": 3, "is_polar": false, "nearest_neighbours_Å": {"Cu–Cu": 2.6, "Ir–Cu": 2.63, "Ca–Ir": 3.06}, "neighbours": {"Ca": "6 Ir (2 at 3.06 and 4 at 3.08 Å), 6 Cu (4 at 3.07 and 2 at 3.12 Å) and 4 Ca (2 at 3.16 and 2 at 3.27 Å)", "Ir": "4 Cu at 2.63 Å, 2 Ir at 2.63 Å and 6 Ca (2 at 3.06 and 4 at 3.08 Å) [icosahedron]", "Cu": "2 Cu at 2.60 Å, 4 Ir at 2.63 Å and 6 Ca (4 at 3.07 and 2 at 3.12 Å) [icosahedron]"}, "lowest_mixture_of_other_formulas": [{"formula": "Ca2IrCu3", "space_group": "R-3m", "share_of_atoms": 0.667, "formation_energy_eV_per_atom": -0.268, "structure_is_from": "Alexandria"}, {"formula": "CaIr2", "space_group": "P6_3/mmc", "share_of_atoms": 0.333, "formation_energy_eV_per_atom": -0.545, "structure_is_by_analogy": true}], "energy_above_that_mixture_meV_per_atom": -10}, "notes_on_the_results": {"notes": ["The relaxed crystal is itself among the listed phases, one from Alexandria.", "DFT often gives a metal weak moments that the real one lacks, so this one's may not be real.", "Spin–orbit coupling takes its largest spin moment from 0.34 to 0.22 μB."]}, "run_times": {"relaxation_and_ground_state": ["The learned potential PET-MAD, first guess at the structure, which DFT may not use (6 atoms): 13 s on 4 vCPUs (Intel Xeon).", "r²SCAN single point, 7 runs: from 5 s (6 atoms, 300 k-points, light settings) to 2.7 min (12 atoms, 500 k-points, spin-polarised) on 4 vCPUs, summing to 4.0 min.", "r²SCAN relaxation, 2 runs (6 atoms, spin-polarised): 19 s (7×7×7 k-mesh, 5 steps) and 30 s (10×10×10 k-mesh, 4 steps) on 4 vCPUs (Intel Xeon 6975P-C).", "r²SCAN relaxation (12 atoms, 500 k-points, spin-polarised, 4 steps): 64 s on 16 vCPUs (AMD EPYC).", "r²SCAN single point, 6 runs (spin-polarised, light settings): from 21 s (12 atoms, 150 k-points) to 5.1 min (24 atoms, 96 k-points) on 4 vCPUs, summing to 9.4 min.", "r²SCAN single point with band energies (6 atoms, 10×10×10 k-mesh, bands at 322 k-points, spin-polarised): 34 s on 4 vCPUs (Intel Xeon 6975P-C).", "r²SCAN single point with density of states (6 atoms, 6×6×6 k-mesh, 12×12×12 k-mesh for the density of states, spin-polarised): 36 s on 4 vCPUs (Intel Xeon 6975P-C).", "r²SCAN+SOC single point with density of states (6 atoms, 6×6×6 k-mesh, 12×12×12 k-mesh for the density of states): 72 s on 16 vCPUs (AMD EPYC).", "Together these used 99 vCPU-minutes."]}}